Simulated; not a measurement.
{"formula": "C6H6CdCl2N4", "space_group": "P2_1/c", "property": "electric field gradients and quadrupole couplings", "method": {"name": "r²SCAN+rVV10", "program": "dft", "known_error": "In our tests on 74 crystals, 83 quadrupole couplings of various elements lay typically 10% from the measured ones, and within 25% four times in five, though small ones can be far off."}, "notes": ["The gradients are for atoms at rest. Vzz is the tensor's principal value of largest size. A coupling is the size of eQVzz/h, for the isotope's tabulated quadrupole moment Q (Stone, IAEA, INDC(NDS)-0833, 2021). A site's number counts its element's sites in the structure's order.", "Our tests had no ²H, and no ¹⁴N in a molecule. Where water or a CH₃, NH₃ or NH₄ group turns, a measured coupling is an average, and can be far smaller.", "The remaining notes are on the crystal's structure and ground state.", "The gap in r²SCAN+rVV10 is typically 20 to 30% too narrow, by our tests."], "caution": "Some of these results are doubtful; see the notes after them.", "values": {"sites": {"Cd": {"Vzz_1e21_V_per_m2": 7.2, "asymmetry": 0.77}, "C1": {"Vzz_1e21_V_per_m2": -2.08, "asymmetry": 0.17}, "C2": {"Vzz_1e21_V_per_m2": -2.65, "asymmetry": 0.36}, "C3": {"Vzz_1e21_V_per_m2": -1.07, "asymmetry": 1.0}, "C4": {"Vzz_1e21_V_per_m2": -1.15, "asymmetry": 0.67}, "C5": {"Vzz_1e21_V_per_m2": -1.98, "asymmetry": 0.17}, "C6": {"Vzz_1e21_V_per_m2": -2.47, "asymmetry": 0.43}, "N1": {"Vzz_1e21_V_per_m2": -5.69, "asymmetry": 0.41, "isotope": "14N", "quadrupole_coupling_size_MHz": 2.81, "highest_NQR_line_MHz": 2.4}, "N2": {"Vzz_1e21_V_per_m2": -4.82, "asymmetry": 0.29, "isotope": "14N", "quadrupole_coupling_size_MHz": 2.38, "highest_NQR_line_MHz": 1.96}, "N3": {"Vzz_1e21_V_per_m2": -5.59, "asymmetry": 0.44, "isotope": "14N", "quadrupole_coupling_size_MHz": 2.76, "highest_NQR_line_MHz": 2.37}, "N4": {"Vzz_1e21_V_per_m2": -4.44, "asymmetry": 0.52, "isotope": "14N", "quadrupole_coupling_size_MHz": 2.19, "highest_NQR_line_MHz": 1.93}, "H1": {"Vzz_1e21_V_per_m2": 2.97, "asymmetry": 0.07, "isotope": "2H", "quadrupole_coupling_size_MHz": 0.206, "highest_NQR_line_MHz": 0.158}, "H2": {"Vzz_1e21_V_per_m2": 3.02, "asymmetry": 0.08, "isotope": "2H", "quadrupole_coupling_size_MHz": 0.209, "highest_NQR_line_MHz": 0.161}, "H3": {"Vzz_1e21_V_per_m2": 3.37, "asymmetry": 0.13, "isotope": "2H", "quadrupole_coupling_size_MHz": 0.233, "highest_NQR_line_MHz": 0.182}, "H4": {"Vzz_1e21_V_per_m2": 2.91, "asymmetry": 0.16, "isotope": "2H", "quadrupole_coupling_size_MHz": 0.201, "highest_NQR_line_MHz": 0.159}, "H5": {"Vzz_1e21_V_per_m2": 2.98, "asymmetry": 0.08, "isotope": "2H", "quadrupole_coupling_size_MHz": 0.206, "highest_NQR_line_MHz": 0.158}, "H6": {"Vzz_1e21_V_per_m2": 2.9, "asymmetry": 0.1, "isotope": "2H", "quadrupole_coupling_size_MHz": 0.2, "highest_NQR_line_MHz": 0.155}, "Cl1": {"Vzz_1e21_V_per_m2": -5.8, "asymmetry": 0.85, "Vzz_axis": "towards a neighbouring H", "isotope": "35Cl", "quadrupole_coupling_size_MHz": 11.5, "highest_NQR_line_MHz": 6.39}, "Cl2": {"Vzz_1e21_V_per_m2": -4.51, "asymmetry": 0.87, "Vzz_axis": "at 63° to the line to its nearest atom, an H", "isotope": "35Cl", "quadrupole_coupling_size_MHz": 8.91, "highest_NQR_line_MHz": 4.99}}}, "structure": {"cell": {"a": 14.754, "b": 8.771, "c": 6.994, "beta": 97.07}, "sites": [["Cd", "4e", 0.2347, 0.1466, 0.0898], ["C", "4e", 0.0821, 0.6464, 0.4296], ["C", "4e", 0.0851, 0.6977, 0.9384], ["C", "4e", 0.2136, 0.7068, 0.5813], ["C", "4e", 0.3029, 0.6833, 0.6842], ["C", "4e", 0.4215, 0.5578, 0.8094], ["C", "4e", 0.4413, 0.7095, 0.8376], ["N", "4e", 0.1624, 0.5881, 0.5173], ["N", "4e", 0.1689, 0.6614, 0.0342], ["N", "4e", 0.3353, 0.5427, 0.7152], ["N", "4e", 0.3652, 0.7128, 0.258], ["H", "4e", 0.0274, 0.575, 0.3645], ["H", "4e", 0.0364, 0.6117, 0.8864], ["H", "4e", 0.1914, 0.5528, 0.0592], ["H", "4e", 0.3571, 0.5966, 0.257], ["H", "4e", 0.4631, 0.0405, 0.3508], ["H", "4e", 0.5011, 0.7327, 0.4063], ["Cl", "4e", 0.1301, 0.178, 0.373], ["Cl", "4e", 0.3345, 0.1417, 0.7807]], "relaxed_in": "r²SCAN+rVV10", "starting_structure": "a measured one from the Crystallography Open Database"}, "ground_state": {"method": "r²SCAN+rVV10", "program": "dft", "energy_above_hull_meV_per_atom": 156, "magnetic_order": "none"}, "notes_on_the_results": {"notes": ["By Löwdin's projections, Cl1's p orbital along the axis of Vzz holds 1.95 electrons, and the two across it 1.88 each on average; Cl2's p orbital along the axis of Vzz holds 1.95 electrons, and the two across it 1.88 each on average. These counts move charge from anions to cations, so they compare only between sites with like neighbours, and to about 0.03 electron. In our tests an imbalance of under 0.2 electron followed the gradient poorly.", "Where the asymmetry is near 1, Vzz's sign and axis say little."]}, "run_times": {"this_property": ["r²SCAN+rVV10 single point with electric field gradients (76 atoms, 48 k-points): 36 s on 16 vCPUs (AMD EPYC).", "r²SCAN+rVV10 single point (76 atoms, 48 k-points): 46 s on 16 vCPUs (AMD EPYC).", "Together these used 22 vCPU-minutes."]}}